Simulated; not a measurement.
{"subject": "Segregation of S in place of Si to the Σ5 (310)[001] symmetric tilt boundary of NiSi2 (fluorite)", "series": ["Guests in place of Si at the Σ5 (310)[001] symmetric tilt boundary of NiSi2 (fluorite), in which the guest changes", "S in place of Si at the grain boundaries of NiSi2 (fluorite), in which the boundary changes"], "method": "Plane-wave PAW r²SCAN, at a cutoff of 480 eV, with no spin–orbit coupling, zero-point energy or entropy. The periodic cell has 168 sites and one guest for every 0.92 nm² of the boundary, 10.1 Å from its images. Its size is fixed, and its second boundary, whose atoms are held, is 12.3 Å away. The learned potential PET-MAD proposed forms at the boundary from 91 starts. r²SCAN relaxed 9 of those forms, mostly the likeliest to be lowest. The perfect crystal, in a cell of 96 sites, was searched likewise. Throughout, the perfect crystal included, the guest replaces one Si atom. It may prefer another sort of site, which isn't compared here. A guest beside a vacancy wasn't tried, and a large one may lie lower there. Relaxations ran to 0.015 eV/Å, looser than the program's default, on 4 k-points with a Gaussian smearing of 0.25 eV. Each energy is a single point on 28 k-points, at a smearing of 0.15 eV, with a search for lower electronic states, extrapolated to no smearing. In those the program solves a few k-points and interpolates to the rest, which isn't its default, and the search's trials take a coarser mesh. The other cells' meshes are about as dense. The other methods are such single points on r²SCAN's lowest structures, scaled to their own volume of NiSi2: PBEsol (360 eV, lengths × 1.0007) and RPBE (360 eV, lengths × 1.0174). Neighbours are an element's atoms up to 1.25 times as far as its nearest. A segregation energy is a form's energy less that of the guest's lowest form in the perfect crystal, so a negative one means that the boundary binds it. Whether the guest would dissolve or precipitate isn't tested.", "known_errors": "In our tests on 6 cases in conducting compounds, twice the area moved the lowest segregation energy by 0.03 eV on average (3% of the mean size, and at most 0.05 eV), and the change in the work of separation by 0.02 eV on average (2% of the mean size, and at most 0.03 eV). Harder searches on other potentials found a form over 0.05 eV lower, in the bulk or at the boundary, in 1 of 20 random cases, and on the faces in 1 of 20. The wider cells were of NiAl, RuAl and TiN, the searches were in those, ZrN and TaN, and neither had a silicide or an antisite. ", "lab_check": "Too few measurements could be compared to pass or fail our segregation energies in conducting compounds. Against the only one, a loosely measured free energy in NiAl, r²SCAN bound the guest too strongly, by 438% of the measured size.", "clean_boundary": {"method": "r²SCAN", "crystal": "fluorite", "sigma": 5, "disorientation_deg": 36.87, "energy_J_m2": 0.841, "excess_volume_A": 0.36, "roomiest_hole_radius_A": 2.58, "roomiest_hole_radius_in_the_bulk_A": 2.33, "repeat_in_coincidence_cells": 1, "found_by": "A search of 4,698 trials on interatomic potentials, ranked by the learned PET-MAD, varied the grains' slide, the boundary's number of atoms and its repeat, at the crystal's composition. r²SCAN relaxed the lowest candidates, and this is the lowest of those that ended soundly, or the simplest that ties with it."}, "in_the_perfect_crystal": [{"form": "in place of Si", "r²SCAN": {"site_without_the_guest": {"neighbours": "4 Ni at a mean 2.33 Å and 6 Si at a mean 2.69 Å", "Voronoi_volume_A3": 14.0}, "guest_to_neighbours_A": {"Ni": [2.35, 2.35, 2.36, 2.36], "Si": [2.76, 2.77, 2.77, 2.77, 2.77, 2.78]}, "guest_Voronoi_volume_A3": 14.9, "largest_move_of_the_host_A": 0.08, "guest_Bader_charge_e": -0.58}}], "at_the_boundary": [{"form": "in place of Si, on the plane (the roomiest site)", "such_places_per_nm2": 2.18, "r²SCAN": {"site_without_the_guest": {"neighbours": "1 Ni at a mean 2.19 Å and 4 Si at a mean 2.41 Å", "Voronoi_volume_A3": 16.1}, "guest_off_that_site_A": 0.77, "guest_to_neighbours_A": {"Si": [2.17, 2.18], "Ni": [2.21]}, "guest_Voronoi_volume_A3": 17.2, "largest_move_of_the_host_A": 0.22, "guest_Bader_charge_e": -1.32, "segregation_energy_eV": -1.09}}, {"form": "in place of Si, on the plane", "such_places_per_nm2": 2.18, "r²SCAN": {"site_without_the_guest": {"Voronoi_volume_A3": 14.8}, "guest_off_that_site_A": 0.98, "guest_to_neighbours_A": {"Ni": [2.23, 2.31, 2.33], "Si": [2.3, 2.7]}, "guest_Voronoi_volume_A3": 16.0, "largest_move_of_the_host_A": 1.29, "guest_Bader_charge_e": -0.87, "segregation_energy_eV": -1.06}}, {"form": "in place of Si, 1.2 Å from the plane", "such_places_per_nm2": 2.18, "r²SCAN": {"site_without_the_guest": {"neighbours": "3 Ni at a mean 2.33 Å and 6 Si at a mean 2.72 Å", "Voronoi_volume_A3": 16.0}, "guest_off_that_site_A": 0.56, "guest_to_neighbours_A": {"Si": [2.23, 2.76], "Ni": [2.31, 2.34, 2.48]}, "guest_Voronoi_volume_A3": 17.5, "largest_move_of_the_host_A": 0.18, "guest_Bader_charge_e": -0.89, "segregation_energy_eV": -0.93}}, {"form": "in place of Si, 2.0 Å from the plane", "such_places_per_nm2": 2.18, "r²SCAN": {"site_without_the_guest": {"neighbours": "4 Ni at a mean 2.40 Å and 6 Si at a mean 2.82 Å", "Voronoi_volume_A3": 15.8}, "guest_off_that_site_A": 1.2, "guest_to_neighbours_A": {"Si": [2.12], "Ni": [2.22, 2.55]}, "guest_Voronoi_volume_A3": 18.8, "largest_move_of_the_host_A": 0.42, "guest_Bader_charge_e": -1.01, "segregation_energy_eV": -0.67}}, {"form": "in place of Si, 2.1 Å from the plane", "such_places_per_nm2": 2.18, "r²SCAN": {"site_without_the_guest": {"neighbours": "4 Ni at a mean 2.42 Å and 6 Si at a mean 2.81 Å", "Voronoi_volume_A3": 16.0}, "guest_off_that_site_A": 1.1, "guest_to_neighbours_A": {"Si": [2.12], "Ni": [2.25, 2.48]}, "guest_Voronoi_volume_A3": 18.7, "largest_move_of_the_host_A": 0.35, "guest_Bader_charge_e": -1.01, "segregation_energy_eV": -0.59}}, {"form": "in place of Si, on the plane", "such_places_per_nm2": 2.18, "r²SCAN": {"site_without_the_guest": {"neighbours": "4 Ni at a mean 2.42 Å and 4 Si at a mean 2.54 Å", "Voronoi_volume_A3": 14.0}, "guest_off_that_site_A": 0.62, "guest_to_neighbours_A": {"Ni": [2.21, 2.44, 2.51], "Si": [2.24, 2.25]}, "guest_Voronoi_volume_A3": 15.1, "largest_move_of_the_host_A": 0.33, "guest_Bader_charge_e": -1.13, "segregation_energy_eV": -0.58}}, {"form": "in place of Si, 3.6 Å from the plane (the tightest site)", "such_places_per_nm2": 2.18, "r²SCAN": {"site_without_the_guest": {"neighbours": "4 Ni at a mean 2.30 Å and 6 Si at a mean 2.69 Å", "Voronoi_volume_A3": 13.7}, "guest_to_neighbours_A": {"Ni": [2.22, 2.32, 2.34, 2.35], "Si": [2.68, 2.72, 2.75, 2.81, 2.83, 2.9]}, "guest_Voronoi_volume_A3": 14.5, "largest_move_of_the_host_A": 0.31, "guest_Bader_charge_e": -0.57, "segregation_energy_eV": 0.01}}], "lowest_form": {"segregation_energy_eV": {"r²SCAN": -1.09, "PBEsol": -0.87, "RPBE": -0.87}, "agreement": "The methods agree on the sign. In r²SCAN, PBEsol and RPBE the boundary binds the guest. They span 0.22 eV, or 20% of the largest."}, "cohesion": {"method": "The cell is parted at the weakest cut that was found for the clean boundary (others may be as weak) by 13 Å of vacuum, with a dipole correction, and relaxed. The change in the work of separation is the guest's energy on the faces less that in its lowest form at the boundary (Rice and Wang's measure), so a positive one strengthens it and a negative one embrittles it. This is ideal brittle parting, with no plasticity, and it matters only as far as the guest gathers there. r²SCAN relaxed 6 of the potential's forms on the faces.", "lab_check": "Too few measurements could be compared to pass or fail our changes to cohesion in conducting compounds. r²SCAN had the right sign for 0 of 2 guests that mechanical tests find to strengthen NiAl's boundaries, or for 2 of 2 with the guest left where the cut finds it. No other compound was checked.", "doubts": ["Some of these results are doubtful; see the notes after them."], "with_the_guest_in_its_lowest_form_on_or_just_under_either_face": {"form": "0.7 Å beyond the outermost plane of a face that ends in Si, with one Si site left empty 2.0 Å away", "r²SCAN": {"site_without_the_guest": {"neighbours": "3 Si at a mean 2.38 Å and 1 Ni at a mean 2.59 Å"}, "guest_off_that_site_A": 1.99, "guest_to_neighbours_A": {"Si": [2.17, 2.18]}, "largest_move_of_the_host_A": 0.31, "guest_Bader_charge_e": -1.29, "change_in_work_function_eV": 0.18, "segregation_energy_eV": -2.79}, "change_in_work_of_separation_eV_per_guest": {"r²SCAN": -1.7, "PBEsol": -1.53, "RPBE": -1.59}, "at_this_coverage": {"r²SCAN": {"J_m2": -0.3, "percent_of_the_clean_work": -12.4}}, "agreement": "The methods agree on the sign. In r²SCAN, PBEsol and RPBE it lowers the work of separation of the boundary. They span 0.17 eV, or 10% of the largest."}, "with_the_guest_left_where_that_cut_finds_it": {"form": "0.8 Å beyond the outermost plane of a face that ends in Ni, with one Si site left empty on the other face", "r²SCAN": {"site_without_the_guest": {"neighbours": "2 Ni at a mean 2.35 Å and 4 Si at a mean 2.54 Å"}, "guest_to_neighbours_A": {"Si": [2.17, 2.17]}, "largest_move_of_the_host_A": 0.46, "guest_Bader_charge_e": -1.31, "change_in_work_function_eV": 0.04, "segregation_energy_eV": -1.92}, "change_in_work_of_separation_eV_per_guest": {"r²SCAN": -0.84, "PBEsol": -0.42, "RPBE": -0.84}, "at_this_coverage": {"r²SCAN": {"J_m2": -0.15, "percent_of_the_clean_work": -6.1}}, "agreement": "The methods agree on the sign. In r²SCAN, PBEsol and RPBE it lowers the work of this parting, which isn't the easiest. They span 0.42 eV, or 50% of the largest."}, "notes_on_the_results": {"doubts": ["So its faces are metastable, and the value of a guest that disturbs them is unsure by up to about 0.9 eV."]}}, "structure": {"about": "The lowest form at the boundary, relaxed in r²SCAN, in Å, from the guest outwards. The boundary is normal to z.", "cell": [[5.386, 8.516, 0.0], [-5.386, 8.516, 0.0], [0.0, 0.0, 24.56]], "atoms": "S 0.00 0.00 0.00; Si -0.56 1.04 -1.82; Si -0.59 -1.90 -0.88; Ni 0.75 0.77 1.94; Si -0.61 2.59 1.15; Si 2.42 -1.41 -0.97; Si -0.61 -1.10 2.76; Si 2.40 0.81 -1.80; Ni -1.98 -2.26 1.08; Ni -1.72 -0.77 -2.69; Ni -1.94 2.62 -0.86; Si 2.28 2.32 1.16; Si -3.04 -1.58 -0.92; Si 2.15 -1.03 2.65; Si -3.10 0.92 -1.79; Ni 1.08 -3.14 -1.87; Ni 0.96 1.75 -3.40; Si -0.57 1.45 3.69; Si -3.09 2.38 1.17; Ni -0.48 -4.06 -0.18; Ni 3.43 -2.13 1.02; Si -0.32 -2.41 -3.53; Si -0.56 -3.73 2.07; Si -3.22 -1.05 2.69; Si -0.39 3.56 -2.43; Si -0.34 0.07 -4.34; Ni 3.49 2.52 -0.84; Si 2.10 1.40 3.70; Ni -0.51 4.51 -0.20; Si 2.32 -3.98 -0.20; Si -4.61 0.01 -0.05; Ni 0.79 -2.79 3.70; Si 2.15 -3.69 2.14; Ni -1.91 3.20 3.05; Ni 3.83 -0.80 -2.80; Si 2.40 -2.42 -3.54; Si 2.36 0.09 -4.33; Ni -1.91 -0.25 4.56; Si 2.35 3.47 -2.64; Ni -4.56 0.80 1.99; Si 2.35 4.46 -0.21; Si -3.25 1.46 3.74; Si -3.03 -2.44 -3.57; Si -3.06 0.11 -4.34; Si -0.56 4.88 2.05; Si -3.07 3.57 -2.65; Si -0.37 -4.94 -2.42; Ni 1.01 -1.58 -5.25; Si 2.11 4.74 2.15; Ni 1.09 5.25 -1.91; Ni 3.48 -0.27 4.52; Si -0.56 -1.93 5.36; Si -0.33 2.65 -5.10; Ni 0.78 2.31 5.42; Si 2.15 -1.95 5.36; Si -0.53 4.06 4.62; Si -0.60 -6.04 1.15; Si 2.34 2.66 -5.10; Ni -1.66 -4.16 -4.31; Ni -1.70 0.97 -5.99; Si -0.58 0.62 6.24; Ni -1.64 4.35 -4.32; Si -0.54 -4.49 4.61; Ni -1.93 -5.40 3.04; Si 2.12 4.03 4.65; Si -3.03 2.69 -5.14; Si -3.24 -1.93 5.36; Si 2.16 0.63 6.23; Si 5.10 0.11 -4.40; Si -0.50 6.70 -0.90; Si 2.12 -4.48 4.66; Ni 0.80 5.75 3.69; Si -0.35 -3.27 -6.04; Si -0.35 -0.72 -6.93; Ni -4.34 -1.57 -5.30; Si -0.26 6.05 -3.58; Si -3.23 0.63 6.25; Ni 3.68 0.99 -6.00; Ni 0.80 -1.08 7.03; Si 2.39 -3.27 -6.03; Si 2.35 -0.71 -6.93; Ni -1.88 -3.62 6.29; Si -2.98 -3.28 -6.05; Ni 0.97 -6.67 -3.48; Si -3.01 -0.71 -6.96; Ni 1.02 3.54 -6.79; Si -0.45 -7.52 -1.85; Si -0.34 -5.83 -5.15; Si -0.53 3.19 7.13; Si -0.32 1.85 -7.62; Si 4.80 0.62 6.23; Si -0.58 7.49 2.68; Si -0.54 -7.08 3.72; Si -0.35 5.25 -6.05; Si 2.14 3.18 7.11; Ni -1.88 4.90 6.31; Si 2.32 1.83 -7.67; Ni -1.68 -2.39 -7.76; Ni 0.78 -6.20 5.46; Ni -1.92 1.51 7.96; Si -0.52 -2.76 7.94; Si -3.06 1.83 -7.66; Si -3.24 3.19 7.13; Ni -4.59 -1.08 7.03; Ni 1.03 -4.96 -6.82; Si -0.56 6.58 5.36; Ni 1.00 0.13 -8.60; Si 2.15 -2.74 7.95; Si -0.55 -0.21 8.72; Ni 3.47 1.51 7.95; Ni 3.69 -2.37 -7.75; Si -0.54 -5.32 7.14; Si 2.14 -0.22 8.74; Si -3.23 -2.74 7.94; Si -3.25 -0.22 8.74; Si -0.33 -4.09 -8.54; Si -0.33 4.43 -8.52; Ni -4.39 0.14 -8.60; Ni 0.85 4.06 8.79; Si -0.38 -1.59 -9.63; Si 2.33 -4.08 -8.57; Ni -1.69 2.73 -9.23; Si -0.51 5.76 7.95; Ni 0.85 -4.45 8.80; Si 2.32 4.43 -8.56; Si -0.52 2.36 9.63; Ni -1.88 -1.87 9.59; Si 4.83 -0.21 8.72; Si 2.38 -1.59 -9.62; Si -0.33 -6.66 -7.63; Si -0.39 1.08 -10.11; Si -3.01 -1.59 -9.61; Si 2.20 2.33 9.83; Ni 3.50 -1.87 9.59; Ni 0.75 0.59 10.34; Si -0.35 7.81 -6.94; Si 2.34 1.07 -10.22; Si -3.18 2.33 9.84; Si -3.04 1.07 -10.22; Ni 0.97 -3.42 -10.30; Ni -1.70 -5.79 -9.24; Si -0.49 -3.55 10.49; Si 2.29 -3.65 10.47; Ni -4.64 0.59 10.34; Ni -1.66 -0.41 -11.27; Si -0.58 -1.06 11.34; Si -0.53 -6.15 9.62; Ni 0.97 5.10 -10.30; Si -0.49 4.96 10.49; Si -0.53 3.56 -11.09; Si 2.30 -0.79 11.43; Si 2.29 4.86 10.47; Si -3.08 -0.79 11.43; Si -0.39 6.93 -9.62; Ni 3.73 -0.41 -11.27; Si 2.39 3.42 -11.15; Ni -1.66 3.29 11.43; Si -3.00 3.42 -11.15; Si -0.53 -4.96 -11.09; Si -0.35 1.45 12.11; Ni 2.14 1.47 12.13; Si 1.03 -2.63 12.22; Si -0.39 -7.44 -10.11; Ni -3.24 1.47 12.13; Ni -1.66 -5.22 11.43; Si -0.58 7.46 11.34; Si 1.03 5.88 12.22; Si -0.35 -7.07 12.11"}, "run_times": ["relaxations with the learned potential PET-MAD, which propose the guest's sites, 3 runs (96 to 168 atoms): 71 to 1,026 s each on 16 vCPUs (AMD EPYC, Intel Xeon).", "r²SCAN relaxation, 15 runs (96 to 168 atoms): 52 to 629 s each on 8 vCPUs (AMD EPYC, Intel Xeon).", "r²SCAN single point, with a search for lower electronic states, in the DFT code, 2 runs (96 atoms): 412 to 416 s each on 8 vCPUs (AMD EPYC).", "PBEsol stresses of the perfect crystal, for its lattice, in the DFT code (3 atoms): 6 s on 16 vCPUs (AMD EPYC).", "PBEsol single point, with a search for lower electronic states, in the DFT code, 2 runs (96 atoms): 155 to 197 s each on 8 vCPUs (AMD EPYC, Intel Xeon).", "RPBE stresses of the perfect crystal, for its lattice, in the DFT code (3 atoms): 6 s on 16 vCPUs (AMD EPYC).", "RPBE single point, with a search for lower electronic states, in the DFT code, 2 runs (96 atoms): 155 to 210 s each on 8 vCPUs (AMD EPYC).", "r²SCAN single point, with a search for lower electronic states, in the DFT code (168 atoms): 38 s on one H100.", "r²SCAN single point, with a search for lower electronic states, in the DFT code, 7 runs (168 atoms): 687 to 858 s each on 16 vCPUs (AMD EPYC).", "PBEsol single point, with a search for lower electronic states, in the DFT code, 5 runs (168 atoms): 21 to 35 s each on one H200.", "RPBE single point, with a search for lower electronic states, in the DFT code, 5 runs (168 atoms): 22 to 35 s each on one H200.", "r²SCAN relaxation, 7 runs (168 atoms): 17 to 29 s each on one H200.", "r²SCAN relaxation, 6 runs (168 atoms): 196 to 407 s each on 16 vCPUs (AMD EPYC, Intel Xeon).", "r²SCAN single point, with a search for lower electronic states, in the DFT code, 3 runs (168 atoms): 48 to 51 s each on one H200."]}